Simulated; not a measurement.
{"formula": "RbCuHfTe2S", "space_group": "Cmcm", "property": "electric field gradients and quadrupole couplings", "method": {"name": "r²SCAN+rVV10", "program": "dft", "known_error": "In our tests on 74 crystals, 83 quadrupole couplings of various elements lay typically 10% from the measured ones, and within 25% four times in five, though small ones can be far off."}, "notes": ["The gradients are for atoms at rest. Vzz is the tensor's principal value of largest size. A coupling is the size of eQVzz/h, for the isotope's tabulated quadrupole moment Q (Stone, IAEA, INDC(NDS)-0833, 2021).", "Spin–orbit coupling is left out, which can move the gradients at and beside Hf and Te. In our tests it moved some heavy elements' by next to nothing, and Bi's in Bi₂Se₃ by over half.", "The remaining notes are on the crystal's structure and ground state.", "The ground state's two gaps alone don't show whether spin–orbit coupling has inverted the bands.", "r²SCAN+rVV10 puts Cu's and Ag's filled d levels too high, so such a compound's gap is typically 0.6 to 1.1 eV too narrow, and can close."], "caution": "Some of these results are doubtful; see the notes after them.", "structure": {"cell": {"a": 3.996, "b": 15.793, "c": 10.147}, "sites": [["Rb", "4c", 0, 0.2719, 0.25], ["Cu", "4c", 0, 0.5274, 0.25], ["Hf", "4a", 0, 0, 0], ["Te", "8f", 0, 0.3726, 0.55], ["S", "4c", 0, 0.9517, 0.25]], "relaxed_in": "r²SCAN+rVV10", "starting_structure": "a calculated one from the Open Quantum Materials Database"}, "values": {"sites": {"Rb": {"Vzz_1e21_V_per_m2": 3.99, "asymmetry": 0.19, "isotope": "87Rb", "quadrupole_coupling_size_MHz": 12.9, "highest_NQR_line_MHz": 6.47}, "Cu": {"Vzz_1e21_V_per_m2": 2.97, "asymmetry": 0.74, "Vzz_axis": "along c", "isotope": "63Cu", "quadrupole_coupling_size_MHz": 15.8, "highest_NQR_line_MHz": 8.59}, "Hf": {"Vzz_1e21_V_per_m2": -6.3, "asymmetry": 0.03, "isotope": "177Hf", "quadrupole_coupling_size_MHz": 514, "highest_NQR_line_MHz": 110}, "Te": {"Vzz_1e21_V_per_m2": 7.24, "asymmetry": 0.92}, "S": {"Vzz_1e21_V_per_m2": -3.57, "asymmetry": 0.61, "isotope": "33S", "quadrupole_coupling_size_MHz": 5.99, "highest_NQR_line_MHz": 3.17}}}, "ground_state": {"method": "r²SCAN+rVV10", "program": "dft", "energy_above_hull_meV_per_atom": 29, "magnetic_order": "none"}, "notes_on_the_results": {"notes": ["By Löwdin's projections, Cu's d orbitals hold 9.77 electrons, and dxy + dx²−y² − (dxz + dyz)/2 − dz² is +0.04, with z along the axis of Vzz. These counts move charge from anions to cations, so they compare only between sites with like neighbours, and to about 0.03 electron. A positive imbalance makes Vzz more positive, but uneven p orbitals, which aren't counted, often outweigh it.", "Where the asymmetry is near 1, Vzz's sign and axis say little."]}, "run_times": {"this_property": ["r²SCAN+rVV10 single point with electric field gradients (12 atoms, 120 k-points): 59 s on 4 vCPUs (Intel Xeon).", "r²SCAN+rVV10 single point (12 atoms, 120 k-points): 1.9 min on 4 vCPUs (Intel Xeon).", "Together these used 11 vCPU-minutes."]}}